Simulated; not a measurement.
{"formula": "K3Ce3PaS8", "space_group": "R-3m", "property": "electric field gradients and quadrupole couplings", "method": {"name": "r²SCAN+rVV10", "program": "dft", "known_error": "In our tests on 74 crystals, none a known magnet or with a U, 83 quadrupole couplings lay typically 10% from the measured ones, but small ones can be far off, and in four salts with nearly degenerate d orbitals Fe's Mössbauer splittings were mostly 1.6 to 3 times too large."}, "notes": ["The gradients are for atoms at rest. Vzz is the tensor's principal value of largest size. A coupling is the size of eQVzz/h, for the isotope's tabulated quadrupole moment Q (Stone, IAEA, INDC(NDS)-0833, 2021). A site's number counts its element's sites in the structure's order.", "Spin–orbit coupling is left out, which can move the gradients at and beside Ce and Pa. In our tests it moved some heavy elements' by next to nothing, and Bi's in Bi₂Se₃ by over half.", "The gradients are those of the magnetic state, whose order, uneven filling of the orbitals or slight distortion can give a site a gradient or an asymmetry that the structure's symmetry forbids. Where it makes a site's atoms differ, the largest is given. An NQR line leaves out the hyperfine field of that order, which would split it.", "The remaining notes are on the crystal's structure and ground state.", "Few compounds of Pa have been made, so a missing competing phase is likelier than usual.", "r²SCAN leaves the 4f electron of trivalent Ce at the Fermi level, which can make an insulator a metal. A partly filled 4f shell has several states in r²SCAN, and a calculation can end in one that is up to 0.1 eV per atom above the lowest.", "A partly filled 5f shell has several states in r²SCAN, and a calculation can end in one that is up to 0.1 eV per atom above the lowest, with another gap and another ranking of the magnetic orders.", "r²SCAN puts the filled 5f levels of protactinium too high and the empty ones too low, so the real gap may be much wider than r²SCAN's.", "With spin–orbit coupling a gap in r²SCAN+rVV10 is usually too narrow, so it needn't be nearer the real one than the gap without.", "r²SCAN+rVV10 can choose the wrong magnetic order, or give one to a crystal that really has none."], "caution": "Some of these results are doubtful; see the notes after them.", "structure": {"cell": {"a": 8.374, "c": 21.923}, "sites": [["K", "9d", 0.5, 0, 0.5], ["Ce", "9e", 0.5, 0, 0], ["Pa", "3a", 0, 0, 0], ["S", "6c", 0, 0, 0.2637], ["S", "18h", 0.1598, 0.8402, 0.0672]], "relaxed_in": "r²SCAN+rVV10", "starting_structure": "a calculated one from the Alexandria database"}, "values": {"sites": {"K": {"Vzz_1e21_V_per_m2": -1.33, "asymmetry": 0.06, "Vzz_axis": "along c", "isotope": "39K", "quadrupole_coupling_size_MHz": 1.94, "highest_NQR_line_MHz": 0.969}, "Ce": {"Vzz_1e21_V_per_m2": null}, "Pa": {"Vzz_1e21_V_per_m2": null}, "S1": {"Vzz_1e21_V_per_m2": 0.75, "asymmetry": 0.0, "isotope": "33S", "quadrupole_coupling_size_MHz": 1.26, "highest_NQR_line_MHz": 0.63}, "S2": {"Vzz_1e21_V_per_m2": -0.74, "asymmetry": 0.86, "isotope": "33S", "quadrupole_coupling_size_MHz": 1.25, "highest_NQR_line_MHz": 0.698}}}, "ground_state": {"method": "r²SCAN+rVV10", "program": "dft", "energy_above_hull_meV_per_atom": 30, "magnetic_order": "ferromagnetic", "kind_of_order_is_decided_in_this_method": false}, "notes_on_the_results": {"notes": ["In 10²¹ V/m², Vzz comes out as +6.36 (asymmetry 0.07) at Ce and +14.8 (asymmetry 0.00) at Pa. That isn't given as a value, since the f shell may be partly filled, and this calculation can't be relied on for which of its orbitals are filled.", "Among the atoms of K, Vzz lies along 3 different directions.", "Where the asymmetry is near 1, Vzz's sign and axis say little.", "The remaining notes are on the crystal's structure and ground state.", "The ground state's moments on protactinium are the spins alone, without the orbital moments that spin–orbit coupling brings. The real moments on protactinium, and their order, may be quite different, or they may vanish.", "The magnetic order is undecided, since the lowest states are too close to rank with confidence.", "The magnetic order is in doubt, since the runs that ranked the orders may have filled the orbitals differently."]}, "run_times": {"this_property": ["r²SCAN+rVV10 single point with electric field gradients (15 atoms, 108 k-points, spin-polarised): 8.0 min on 16 vCPUs (Intel Xeon)."]}}